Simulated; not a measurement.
{"fragment": "AlCl3", "formula": "AlCl3", "covered_by": "Cl*, 6 in the cell, or 6.6 a nm²", "face": "CoAl(110)", "about": "Part of a network of reactions for the thermal atomic layer deposition of CoAl on itself. The slab was cut from the crystal at rev-vdW-DF2's lattice (a = 2.839 Å), and is 6.2 Å thick, with its lowest 50% of atoms held and Al and Co outermost. It's the face that NiAl and RhAl have lowest in rev-vdW-DF2, and its surface energy is 5% above that of CoAl's own lowest, (210), at the middle of the film's range of chemical potentials. In rev-vdW-DF2's tests of this slab with Cl, CO and an adatom, a finer k-mesh than the energies' moved an energy of adsorption by up to 0.02 eV (0.8%), a wider cell (where the site was the same) by 0.006 eV (0.3%), and more held layers by 0.04 eV (1.9%), where the percentages are of those energies' mean size. The clean slab has no moment in rev-vdW-DF2, but r²SCAN+rVV10 has a magnetic state that is 41 meV an atom lower, which isn't used.", "method": "Plane-wave PAW DFT in our DFT code. rev-vdW-DF2 made the structures and vibrations, from starts that learned potentials proposed, and r²SCAN+rVV10, optB88-vdW and RPBE are single points on those structures. optB88-vdW is close kin to rev-vdW-DF2, so their agreement shows little. RPBE has no dispersion, so it binds large fragments too weakly, to the slab and to each other. A star marks what is adsorbed. Energies are electronic, with no zero-point energy unless they say so. PET-MAD ran with D3 dispersion. The slab is Al32Co32, with its lowest 32 atoms held, in a cell of 0.91 nm² by 27.5 Å, with a dipole correction. Its k-mesh is 2×2 shifted for structures and 3×3 shifted for energies, which are extrapolated from a Gaussian smearing of 0.2 eV. Each energy had a search for lower electronic states. rev-vdW-DF2's also tested for a magnet, and the other methods have spin only where it found one. In a bond or a structure the slab's atoms are marked (s) and the layer's (l), and z is from the slab's highest atom under the layer alone. Atoms count as bonded within 1.22 times the sum of their covalent radii plus 0.1 Å, and hollows of different stacking aren't told apart. Wavenumbers are with the slab held still, so by the reduced mass the stretch of a bond to one of its atoms is too low, by up to about half where that atom is much the lighter. The layer is held still too, so the stretch of a heavy atom's bond to one of its light atoms can be several times too low. The layer's copies are spectators, and whatever the equation names is added to them. Every structure has that same count, which stay whole on the slab but are arranged anew, and its energy is taken against the layer alone, as its own search arranged it, which needn't be the lowest way. What is added can squeeze the spectators into the rest of a small cell, which can cost more than on a wide face at this coverage. Only a metal atom that is added, bare or in a complex, may bond to spectators, and not if one of its ligands is their like. Any other bond to one counts as another species, and so as another step. Whether such a layer would form, or last at a process's temperature, isn't tested here.", "the_layer_alone_in_rev-vdW-DF2": {"copies_by_their_bonds": {"Cl to 2 Al and 1 Co": 2, "Cl to 1 Al and 2 Co": 2, "Cl to 1 Al and 1 Co": 2}}, "known_errors": ["Against 9 binding energies of H, O and small molecules on Ru, Rh and Ir, derived from measurements, the mean absolute error was 0.33 eV (29% of the mean size) in rev-vdW-DF2, 0.49 (43%) in r²SCAN+rVV10, 0.33 (29%) in optB88-vdW and 0.29 (25%) in RPBE. In rev-vdW-DF2, all of them were too strong. RPBE's error is mostly that of NH₃ and two alkanes, which it binds too weakly or not at all. In rev-vdW-DF2, 7 differences between them of over 0.2 eV (0.61 on average) were 25% off, and 100% had the right sign. So rev-vdW-DF2 missed our pass mark (0.2 eV and 25%, with differences under 50% off and 85% right in sign). Trends between faces are barely tested. No measured case had a halogen, a precursor or a large ligand, or was on Mo or a compound.", "In all 26 whole reactions that were checked against tabulated enthalpies (of metal halides, carbonyls and RuO₄), all four methods put the way from the gaseous precursor to the film too far uphill, by a mean 1.6 to 1.9 eV a molecule (47% to 57% of the mean size). Their spread doesn't show this error, and how it's shared among the steps is unknown.", "That check is of clean faces. Among spectators only two values were checked, water's binding among O on Ru and CO's barrier to burning among O on Rh (with 0.44 of a layer, against the measured 0.5), and the mean absolute error was 0.18 eV (20% of the mean size) in rev-vdW-DF2, 0.33 (37%) in r²SCAN+rVV10, 0.18 (21%) in optB88-vdW and 0.27 (30%) in RPBE. These are too few for a pass.", "A lower arrangement may exist. A fragment that is no step's reactant has seldom had such a start.", "Of 161 random states and tops on covered faces, a search twice as long from another seed found one lower by over 0.1 eV for 29 (18%), by 1.12 eV at most, and only a higher one for 25. It found one for 1 of the 2 that had none.", "In 14 random cases with no spin in the narrower cells, VASP's r²SCAN+rVV10 gave the saddles' heights over their two ends within 0.008 eV of this program's on average (1.0% of their mean size), and 0.04 eV at worst."], "search": "The learned potential PET-MAD relaxed 56 starts, and then 32 changes to the lowest. The starts brought the free molecule down onto the layer or into a hole in it, or took its poses from the clean face, so a lower form may lie behind a barrier. Some were set aside, as it bonded to a spectator (28 starts). Another learned potential relaxed the lowest again. DFT relaxed 3 of the proposed structures.", "reaction": "AlCl3(g) → AlCl3*", "its_energy_eV": {"covered": {"rev-vdW-DF2": -0.95, "r²SCAN+rVV10": -0.99, "optB88-vdW": -0.98, "RPBE": 0.52, "range": "1.51 eV, 176% of their mean size (0.04 eV without RPBE)", "signs": "differ, but only by RPBE's"}, "clean": {"rev-vdW-DF2": -1.95, "r²SCAN+rVV10": -2.07, "optB88-vdW": -1.96, "RPBE": -0.97}}, "rise_from_the_clean_face_eV": {"rev-vdW-DF2": 1.0, "r²SCAN+rVV10": 1.08, "optB88-vdW": 0.98, "RPBE": 1.48, "range": "0.50 eV, 44% of their mean size (0.10 eV without RPBE)", "signs": "agree"}, "in_rev-vdW-DF2": {"bonded": "Al to 2 Al and 1 Co; Cl to 1 Al (×2)", "bonded_on_the_clean_face": "Al to 2 Al and 1 Co; Cl to 1 Al; Cl to 1 Co", "bonds_to_the_slab_Å": {"Al1–Co(s)": [2.36], "Al1–Al(s)": [3.04, 3.04], "Cl2–Al(s)": [2.45], "Cl4–Al(s)": [2.46]}, "own_bonds_Å": {"Al1–Cl2": 2.29, "Al1–Cl3": 2.13, "Al1–Cl4": 2.28}, "bader_charge_e": -0.29, "bader_charges_e": {"Al1": 2.15, "Cl2": -0.83, "Cl3": -0.79, "Cl4": -0.83}, "work_function_eV": {"the_layer_alone": 5.31, "with_it": 5.85}, "moment_of_the_cell_μB": 1.3, "wavenumbers_cm-1": "60 78 98 102 137 141 161 162 222 331 357 493", "to_the_nearest_spectators_Å": ["Cl4–Cl(l) 3.33", "Cl3–Cl(l) 3.37", "Cl2–Cl(l) 3.59"], "structure_Å": "Al1 0.00 0.00 2.13; Cl2 -0.69 2.12 2.64; Cl3 -0.91 -1.19 3.64; Cl4 2.23 -0.09 2.63; Al(s) -0.86 2.19 0.20; Al(s) 2.33 -0.08 0.17; Co(s) -0.09 -0.11 -0.23; Cl(l) 2.52 3.07 1.65; Cl(l) -2.56 -3.33 1.63; Cl(l) -4.12 2.74 1.75"}, "doubts": ["Some of these results are doubtful; see the notes after them."], "notes_on_the_results": {"doubts": ["AlCl3* has a moment, but r²SCAN+rVV10 would make the whole slab a magnet. So that method ran without spin, and its energy includes rev-vdW-DF2's change with spin, of -0.03 eV.", "In rev-vdW-DF2 1 of 3 starts of AlCl3* didn't stay as they were. The lowest of those bonded to a spectator, or changed or pushed off one, 0.40 eV above the given state.", "In rev-vdW-DF2 2 of 5 starts of AlCl3* on the clean face didn't stay as they were. The lowest of those became AlCl2* + Cl*, 0.40 eV below the given state, which may be short-lived.", "On PET-MAD 66 of 112 starts of AlCl3* on the clean face broke up, so it may split as it lands. Its state is only the lowest that stayed whole."]}, "run_times": ["a search for a fragment's layers with the learned potential PET-MAD (80 atoms): 1,915 s on 16 vCPUs (AMD EPYC).", "anneals by molecular dynamics, and relaxations with a learned potential, and not DFT (70 atoms): 101 s on one shared H100.", "relaxations with a learned potential, and not DFT, 2 runs (70 to 74 atoms): 1 to 2 s each on one shared H100.", "rev-vdW-DF2 relaxation of a slab in our DFT code, 8 runs (70 to 74 atoms): 36 to 288 s each on 16 vCPUs (AMD EPYC, Intel Xeon).", "rev-vdW-DF2 single point on a slab in our DFT code, with a search for lower electronic states, 7 runs (70 to 74 atoms): 17 to 1,520 s each on 16 vCPUs (AMD EPYC, Intel Xeon).", "a search for a fragment's poses with the learned potential PET-MAD (68 atoms): 570 s on 16 vCPUs (AMD EPYC).", "a search for a fragment's poses among spectators with the learned potential PET-MAD (74 atoms): 274 s on 16 vCPUs (Intel Xeon).", "r²SCAN+rVV10 single point on a slab in our DFT code, with a search for lower electronic states, 4 runs (70 to 74 atoms): 118 to 267 s each on 16 vCPUs (AMD EPYC, Intel Xeon).", "optB88-vdW single point on a slab in our DFT code, with a search for lower electronic states, 4 runs (70 to 74 atoms): 30 to 534 s each on 16 vCPUs (AMD EPYC, Intel Xeon).", "RPBE single point on a slab in our DFT code, with a search for lower electronic states, 4 runs (70 to 74 atoms): 23 to 320 s each on 16 vCPUs (AMD EPYC, Intel Xeon).", "rev-vdW-DF2 force constants of an adsorbate by finite differences in our DFT code (74 atoms): 680 s on 16 vCPUs (Intel Xeon).", "rev-vdW-DF2 relaxation with a molecule's height held in our DFT code, with the learned potential PET-MAD choosing the steps (74 atoms): 185 s on 16 vCPUs (Intel Xeon)."]}